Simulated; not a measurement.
{"formula": "PrTeCl", "space_group": "P4/nmm", "property": "lattice thermal conductivity", "of": {"temperature_K": 600}, "method": {"name": "the phonons' Boltzmann equation with three-phonon, four-phonon and isotope scattering, and wave-like tunnelling between branches, on forces from r²SCAN+rVV10", "program": "Our DFT code, phono3py 4.13 and FourPhonon 1.3, with our own scripts for the force constants", "known_error": "In our test of r²SCAN near 300 K on 44 crystals that are bonded in three dimensions, it lay typically 13% above single crystals' measured values and 50% above polycrystals', and one in ten was off by a factor of 2."}, "notes": ["The crystal is taken as perfectly ordered, and any mixing of its elements on one kind of site, as in a solid solution, would usually lower the conductivity, and greatly if their masses differ widely.", "The conductivity is a mean over directions, for the perfect lattice as it is at 0 K, whether or not that survives to this temperature.", "The force constants were fitted to the forces in 108 randomly displaced supercells, with Born charges found by perturbation theory in our DFT code with r²SCAN.", "The strongest bonds set the cubic forces' share, which says little of a loosely held atom.", "The carriers' medians are weighted by the heat that each mode carries, and that of the free path needn't be the product of the other two. These medians follow whichever modes still carry the heat, so more scattering can raise them.", "Branches are counted from the lowest at each wavevector.", "The phonons' mesh has 2,025 wavevectors, and a listed mode's share of the heat is that of all its equivalent wavevectors together. The modes nearest Γ also stand for the longer waves that the mesh misses, so their shares, and those of the lowest frequencies, depend on the mesh.", "Tunnelling between branches is in the conductivity, and is left out of the shares of the heat and of the medians.", "The 4f levels of Pr, which scatter phonons and hold heat in a real crystal, are left out.", "Wavevectors q are in the reciprocal axes of the conventional cell.", "Our tests of these vibrations against measurement had no crystal with a partly filled 4f shell in the core.", "The values leave out spin–orbit coupling.", "The remaining notes are on the crystal's structure and ground state.", "Pr is calculated as trivalent, with its 4f electrons held in the core, so their moment and levels are left out. Its PAW file is pslibrary's, regenerated with an added f projector that was set by agreement with VASP.", "With spin–orbit coupling a gap in r²SCAN+rVV10 is usually too narrow, so it needn't be nearer the real one than the gap without.", "The ground state's values with spin–orbit coupling are our DFT code's without it, plus the changes that VASP finds in r²SCAN, since our DFT code can't add it with our PAW files that hold 4f electrons in the core."], "caution": "The crystal's structure or ground state is in some doubt; see the notes after the results.", "values": {"conductivity_W_per_m_K": 2.2, "conductivity_by_axis_W_per_m_K": {"a": 2.4, "b": 2.4, "c": 1.9}, "isotopically_pure_conductivity_W_per_m_K": 2.2, "conductivity_in_100_nm_grains_W_per_m_K": 1.9, "conductivity_by_axis_within_one_100_nm_grain_W_per_m_K": {"a": 2.1, "b": 2.1, "c": 1.5}, "frequency_below_which_heat_is_carried_in_100_nm_grains_cm-1": {"50%": 74, "90%": 194}, "percent_of_heat_by_the_lowest_three_branches_in_100_nm_grains": 48, "lattice_thermal_diffusivity_mm2_per_s": 1.5, "isochoric_heat_capacity_MJ_per_m3_K": 1.49, "heat_carriers": {"median_free_path_nm": 6.5, "median_speed_km_per_s": 2.2, "median_lifetime_ps": 3.3, "percent_of_heat_capacity_that_carries_half_the_heat": 5.0}, "frequency_below_which_heat_is_carried_cm-1": {"50%": 67, "90%": 186}, "percent_of_heat_by_frequency_cm-1": {"0 to 25": 16, "25 to 50": 21, "50 to 75": 20, "75 to 100": 14, "100 to 125": 7, "125 to 150": 5, "150 to 175": 5, "175 to 200": 5, "200 to 225": 4, "over 225": 3}, "percent_of_heat_by_branch": {"1": 20, "2": 14, "3": 19, "4": 6, "5": 8, "6": 2, "7 to 18": 30}, "modes_that_carry_the_most_heat": [{"branch": 3, "at": "q = (1/15, 0, 0)", "equivalent_wavevectors": 4, "frequency_cm-1": 20, "speed_km_per_s": 4.0, "lifetime_ps": 36, "percent_of_heat": 2.6}, {"branch": 3, "at": "q = (1/15, 0, 1/9)", "equivalent_wavevectors": 8, "frequency_cm-1": 28, "speed_km_per_s": 4.1, "lifetime_ps": 17, "percent_of_heat": 2.1}, {"branch": 3, "at": "q = (0, 0, 1/9)", "equivalent_wavevectors": 2, "frequency_cm-1": 20, "speed_km_per_s": 4.4, "lifetime_ps": 55, "percent_of_heat": 2.1}, {"branch": 1, "at": "q = (1/15, 0, 1/9)", "equivalent_wavevectors": 8, "frequency_cm-1": 15, "speed_km_per_s": 2.3, "lifetime_ps": 43, "percent_of_heat": 1.7}, {"branch": 1, "at": "q = (1/15, 0, 0)", "equivalent_wavevectors": 4, "frequency_cm-1": 11, "speed_km_per_s": 2.2, "lifetime_ps": 46, "percent_of_heat": 1.1}, {"branch": 1, "at": "q = (1/15, 1/15, 0)", "equivalent_wavevectors": 4, "frequency_cm-1": 14, "speed_km_per_s": 1.9, "lifetime_ps": 66, "percent_of_heat": 0.9}, {"branch": 3, "at": "q = (1/15, 0, 2/9)", "equivalent_wavevectors": 8, "frequency_cm-1": 44, "speed_km_per_s": 4.1, "lifetime_ps": 8.6, "percent_of_heat": 0.9}, {"branch": 3, "at": "q = (1/15, 1/15, 1/9)", "equivalent_wavevectors": 8, "frequency_cm-1": 36, "speed_km_per_s": 4.1, "lifetime_ps": 7.3, "percent_of_heat": 0.8}], "heat_capacity_weighted_anharmonic_linewidth_percent_of_frequency": 3.7, "cubic_forces_at_classical_thermal_displacements_percent_of_harmonic": 23, "four_phonon_percent_of_heat_carrying_phonons_scattering": 14, "tunnelling_percent_of_conductivity": 7}, "structure": {"origin_choice": 2, "cell": {"a": 4.484, "c": 8.239}, "sites": [["Pr", "2c", 0.25, 0.25, 0.2397], ["Te", "2c", 0.25, 0.25, 0.6363], ["Cl", "2a", 0.75, 0.25, 0]], "relaxed_in": "r²SCAN+rVV10", "starting_structure": "a calculated one from the Materials Project"}, "ground_state": {"method": "r²SCAN+rVV10", "program": "our DFT code", "energy_above_hull_meV_per_atom": 0, "magnetic_order_without_4f_moments": "none"}, "notes_on_the_results": {"notes": ["The conductivity would be 18% higher without four-phonon scattering, and 2% lower in the relaxation-time approximation.", "Our own correction for the longest sound waves, which phono3py's mesh samples poorly, gives 6% of the conductivity.", "The grains' walls are taken to scatter every phonon. The conductivity in grains includes 0.15 W/(m K) of tunnelling, which was calculated again with the walls' scattering added to the modes' widths. The values by axis within one grain include tunnelling.", "Tunnelling isn't calculated again for the mean values without four-phonon scattering and with one isotope of each element, but is held at 0.15 W/(m K).", "By the fitted force constants, the lowest optical mode at Γ is 66 cm⁻¹, moving the atoms mostly perpendicular to c, with 66% of its kinetic energy on Pr and 34% on Te; and the lowest mode of the waves that double the cell, at Z, is 41 cm⁻¹, moving the atoms mostly perpendicular to c, with 61% of its kinetic energy on Te and 39% on Pr. A mode can be low because its atoms are heavy, so these shares needn't show which atom is held most loosely.", "A separate calculation of its harmonic spectrum, by frozen waves, found no imaginary mode at its own wavevectors.", "The remaining notes are on the crystal's structure and ground state.", "The ground state's band edges weren't searched for again with spin–orbit coupling, so its gap with that may be too wide.", "At its size, the gap in r²SCAN+rVV10 is typically 20 to 40% too narrow, by our tests, and can be under half the real one."]}, "run_times": {"this_property": ["Drawing of randomly displaced supercells: 1 s on 4 vCPUs (Intel Xeon).", "Our DFT code, r²SCAN+rVV10 single point, 70 runs: from 7 s (24 atoms, 12 k-points) to 23 s (30 atoms, 3×3×3 k-mesh) on 16 vCPUs, summing to 12 min.", "Our DFT code, r²SCAN+rVV10 single point, 42 runs: from 12 s (18 atoms, 12 k-points) to 23 s (24 atoms, 2×2×2 k-mesh) on 4 vCPUs (AMD EPYC), summing to 12 min.", "Our DFT code, r²SCAN DFPT permittivity and Born charges with their ground state (6 atoms, 216 k-points, 288-point k-mesh for the field's response in a reduced basis, 1,440-point k-mesh for the sum of the electric susceptibility): 99 s on 16 vCPUs (AMD EPYC).", "phono3py and FourPhonon, phonon Boltzmann transport with three-phonon scattering and randomly sampled four-phonon processes, after a fit of force constants to given forces (6 atoms, 2,025 three-phonon q-points): 8.0 min on 16 vCPUs (AMD EPYC).", "Together these used 6.7 vCPU-hours."]}}